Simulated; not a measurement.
{"formula": "CsBaPaO4", "space_group": "I4mm", "property": "refractive index and optical absorption", "method": {"name": "r²SCAN by independent particles, moved to HSE06's gap, without excitons, local fields, phonons or spin–orbit coupling", "program": "dft", "known_error": "In our tests on 54 crystals with direct gaps over 1.2 eV, it missed the refractive index measured below the gap by 3% on average, while Abbe numbers were about a quarter too high, and absorption near the edge was often only half the measured."}, "notes": ["If p, d or f levels of Pa form a band edge, spin–orbit coupling mixes them, which can brighten a weak or forbidden transition, though not one that parity forbids, and can shrink the spread between polarisations. r²SCAN misplaces the f levels of Pa, so the transitions from or to them are unreliable.", "The onsets share the error of HSE06's gap. In our three tests on gaps that end in an empty f level, HSE06 without spin–orbit coupling lay 0 to 1.1 eV above the measured optical gap.", "Coordinates of k are in the reciprocal axes of the conventional cell.", "The remaining notes are on the crystal's structure and ground state.", "Few compounds of Pa have been made, so a missing competing phase is likelier than usual.", "Where empty 5f levels set the gap, that in r²SCAN can be far narrower than a hybrid functional's, and we haven't tested it against measurement.", "With spin–orbit coupling a gap in r²SCAN is usually too narrow, so it needn't be nearer the real one than the gap without."], "caution": "Some of these results are doubtful; see the notes after them.", "values": {"refractive_index_at_long_wavelengths": 1.89, "electronic_permittivity": 3.56, "refractive_index_at_589_nm": 1.92, "refractive_index_at_589_nm_by_polarisation": {"across c": 1.89, "along c": 1.97}, "birefringence_at_long_wavelengths": 0.08, "birefringence_at_589_nm": 0.084, "abbe_number": 42, "onset_of_direct_absorption_at_1_per_μm_eV": 5.34, "onset_above_band_gap_eV": 0.29, "onset_of_direct_absorption_at_10_per_μm_eV": 6.06, "direct_absorption_at_589_nm_per_μm": 0, "efficiency_of_an_ideal_solar_cell_0.5_μm_thick_by_direct_absorption_percent": 0.0}, "structure": {"cell": {"a": 4.473, "c": 13.9}, "sites": [["Cs", "2a", 0, 0, 0], ["Ba", "2a", 0, 0, 0.3002], ["Pa", "2a", 0, 0, 0.65], ["O", "2a", 0, 0, 0.5], ["O", "2a", 0, 0, 0.7994], ["O", "4b", 0, 0.5, 0.1669]], "relaxed_in": "r²SCAN", "starting_structure": "a calculated one from the Alexandria database"}, "ground_state": {"method": "r²SCAN", "program": "dft", "energy_above_hull_meV_per_atom": 39, "magnetic_order": "none"}, "notes_on_the_results": {"notes": ["Every transition is moved up by 1.51 eV, which makes the least direct gap 5.05 eV, as in HSE06. That is also its band gap.", "The transition across r²SCAN's least direct gap, at the zone-boundary point k = (0, 0, 1), is forbidden or nearly so: its Kane energy 2|p|²/m is under 0.01 eV. The first transition at that point whose mean Kane energy is 1 eV or more lies 2.55 eV higher.", "Some polarisation reaches 1 per μm at 5.30 eV, and at 5.39 eV all of them do, a spread of 0.09 eV. By axis, it is first reached at 5.39 eV across c and 5.30 eV along c.", "Up to 12 eV, the mean ε₂, smoothed by 0.1 eV, has peaks of 2.4 at 6.6 eV, 4.5 at 8.1 eV and 6.3 at 9.0 eV.", "Spin–orbit coupling, which is left out, narrows the least direct gap by 0.36 eV, and may move the onsets by as much."]}, "run_times": {"this_property": ["HSE06 single point with band energies (7 atoms, 75 k-points, bands at 5 k-points): 64 s on 16 vCPUs (Intel Xeon).", "r²SCAN single point with independent-particle optics (7 atoms, 147 k-points, 73 bands, k·p interpolation between the k-points): 21 s on 4 vCPUs (AMD EPYC).", "r²SCAN single point with independent-particle optics (7 atoms, 147 k-points, 1 k-point for the optics, 32 empty bands): 18 s on 4 vCPUs (Intel Xeon).", "Together these used 20 vCPU-minutes."]}}